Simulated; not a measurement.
{"formula": "EuCrO4", "space_group": "I4_1/amd", "property": "dielectric response", "method": {"name": "PBEsol+U (U = 2.8 eV on Cr and 8.8 eV on Eu) perturbation theory, at 0 K, in its magnetic order", "program": "dft", "known_error": "In our tests of PBEsol on magnetic insulators, nearly all with a U, the electronic permittivity was typically 17% above the measured one (17 crystals, whose mean errors ran from 5 to 40%), and the static one typically 15% off, mostly too high, and at worst by about 43% (19, many measured at room temperature)."}, "notes": ["HSE06, or a U, can also open a gap in a crystal that is really a metal, and an insulator's response then doesn't apply to it.", "The indices and the reflectance, at normal incidence, hold well below the gap and above the vibrations, and the polarisability is by Clausius and Mossotti's relation. A single permittivity is a mean over directions, and the single index and the reflectance follow from the mean electronic permittivity. The principal indices are listed lowest first, and the birefringence is their spread.", "Tensors have x along a and y in the plane of a and b, and a Born tensor is that of the atom at its site's listed position, with a row for each direction of the field.", "The listed frequencies are harmonic, at Γ and transverse, with each degenerate set given once. Stability away from Γ wasn't calculated.", "The remaining notes are on the crystal's structure and ground state.", "r²SCAN can make the volume of a compound of divalent Eu 5% too small. It also binds trivalent Eu too weakly, by about 0.6 eV for each Eu atom beyond its usual error, in our test against measurement.", "r²SCAN can give a metal moments that are too large, or that the real one lacks, and can choose the wrong order."], "caution": "Some of these results are doubtful; see the notes after them.", "structure": {"origin_choice": 2, "cell": {"a": 7.328, "c": 6.371}, "sites": [["Eu", "4a", 0, 0.75, 0.125], ["Cr", "4b", 0, 0.25, 0.375], ["O", "16h", 0, 0.071, 0.2138]], "relaxed_in": "r²SCAN", "starting_structure": "a measured one from the Crystallography Open Database"}, "values": {"static_permittivity": 8.43, "electronic_permittivity": 4.08, "ionic_permittivity": 4.34, "refractive_index": 2.02, "principal_refractive_indices": [1.964, 1.964, 2.13], "birefringence": 0.166, "reflectance_below_the_gap": 0.114, "electronic_polarisability_Å3_per_formula_unit": 11.0, "static_permittivity_tensor": [[7.65, 0, 0], [0, 7.65, 0], [0, 0, 9.99]], "electronic_permittivity_tensor": [[3.86, 0, 0], [0, 3.86, 0], [0, 0, 4.54]], "born_charges_e": [{"site": "Eu", "mean": 2.92, "tensor": [[2.64, 0, 0], [0, 2.64, 0], [0, 0, 3.49]]}, {"site": "Cr", "mean": 3.17, "tensor": [[2.91, 0, 0], [0, 2.91, 0], [0, 0, 3.69]]}, {"site": "O", "mean": -1.52, "tensor": [[-0.51, 0, 0], [0, -2.27, -1.09], [0, -1.07, -1.8]]}], "infrared_active_frequencies_cm-1": [124, 172, 213, 347, 427, 886, 909], "permittivity_that_each_adds": [1.92, 1.54, 0.18, 0.0, 0.02, 0.43, 0.25], "other_optical_frequencies_cm-1": [57, 80, 93, 121, 126, 181, 194, 307, 338, 376, 376, 404, 448, 890, 895, 896, 908], "highest_polar_longitudinal_frequency_cm-1": 985}, "ground_state": {"method": "r²SCAN", "program": "dft", "energy_above_hull_meV_per_atom": 0, "magnetic_order": "ferromagnetic"}, "notes_on_the_results": {"notes": ["Those differ slightly, which adds to the error of any difference between the runs, and can by itself fail a check.", "For one entry of the Born tensor of the site Cr, PBEsol+U, on its own structure, gives 3.69 e and HSE06 gives 7.06 e. So large a difference is rare in our runs, and either calculation's Born charges may be far off, as may any figure that rests on them.", "In r²SCAN the gap is under 0.3 eV, so the crystal was relaxed again in PBEsol+U, with a U of 2.8 eV on Cr and 8.8 eV on Eu. These results are for that crystal, and the structure that is given is the one from which it began. The new cell is 6.1% larger, and its gap on the k-mesh is 1.32 eV.", "The least direct gap is only 1.37 eV in PBEsol+U, whose gaps are usually too narrow, so the electronic permittivity and the figures that grow with it may be too large. In our tests r²SCAN's ε∞ was 7% above measurement in GaAs, but 29% in Cu₂O, whose band edge has d states.", "Of the 4.34 that the ions add to the mean permittivity, 1.92 comes from the vibration at 124 cm⁻¹ (kinetic energy 41% O, 36% Eu and 23% Cr), 1.54 from that at 172 cm⁻¹ (43% Eu, 39% O and 19% Cr) and 0.43 from that at 886 cm⁻¹ (67% O and 33% Cr). The polar vibrations' mean frequency, weighted by what each adds and taken over inverse squares, is 154 cm⁻¹.", "The lowest optical vibration's kinetic energy is 100% O, and the highest one's 64% O and 36% Cr.", "The crystal has no gap in r²SCAN, and a separate run found one of 0.86 eV in HSE06.", "With so narrow a gap the electronic permittivity can be far off.", "The structure's symmetry forbids piezoelectricity.", "The remaining notes are on the crystal's structure and ground state.", "Its Eu has a moment of about 6 μB, which marks it as trivalent, or nearly so. The real trivalent ion has no moment in its ground state, since its orbital moment, which is left out here, cancels its spin. r²SCAN also puts its one empty majority-spin 4f level at or just above the Fermi level, which closes any real gap or makes it far too narrow.", "The Cr ions lie on a symmetry axis and, by a rough count from the net moment, may have their d level partly filled, and no run started from a Jahn–Teller distortion that alternates from ion to ion. So r²SCAN could have missed a gap that needs such a distortion, or an order of the orbitals or charges.", "r²SCAN puts europium's filled 4f states too high, which often closes a gap, and then makes its magnetic order unreliable. In that functional the crystal's electrons nearly fill whole bands, so the real one may well be a semiconductor."]}, "run_times": {"this_property": ["r²SCAN+U single point, 6 runs (12 atoms, spin-polarised): from 10 s (3×3×3 k-mesh, light settings) to 28 s (4×4×4 k-mesh) on 4 vCPUs (AMD EPYC), summing to 1.8 min.", "r²SCAN+U single point (12 atoms, 8×8×8 k-mesh, spin-polarised): 16 s on 16 vCPUs (AMD EPYC).", "r²SCAN+U search for the lowest filling of the orbitals, 2 runs (12 atoms, 3×3×3 k-mesh, spin-polarised, light settings): 17 to 62 s each on 4 vCPUs (AMD EPYC).", "r²SCAN+U relaxation (12 atoms, 6×6×6 k-mesh, spin-polarised, 5 steps): 19 s on 16 vCPUs (AMD EPYC).", "PBEsol+U single point (12 atoms, 4×4×4 k-mesh, spin-polarised): 12 s on 4 vCPUs (AMD EPYC).", "PBEsol+U relaxation (12 atoms, 5×5×5 k-mesh, spin-polarised, 6 steps): 26 s on 4 vCPUs (AMD EPYC).", "PBEsol+U single point (12 atoms, 6×6×6 k-mesh, spin-polarised): 17 s on 4 vCPUs (AMD EPYC).", "PBEsol+U single point with band energies, 2 runs (12 atoms, 6×6×6 k-mesh, spin-polarised): 21 s (bands at 15 k-points) and 30 s (bands at 60 k-points) on 4 vCPUs (AMD EPYC).", "PBEsol+U DFPT Γ-point phonons, permittivity and Born charges with their ground state (12 atoms, 5×5×5 k-mesh, further k-points of its own for the field's response, spin-polarised): 49 s on 16 vCPUs (AMD EPYC).", "Together these used 42 vCPU-minutes."]}}